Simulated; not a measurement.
{"formula": "K2IF7", "space_group": "C2/c", "property": "Bader charges", "method": {"name": "r²SCAN, with Bader's analysis of the density", "program": "our DFT code", "known_error": "In our tests on over 100 crystals, our DFT code's and VASP's mean charges of an element differed by 0.01 e in the median, and by about 0.3 e at most, in perchlorates, where our DFT code's match a calculation with all the electrons."}, "notes": ["A Bader charge is not an oxidation state: in a salt it's usually smaller, and in an alloy it also counts how the atoms share the space.", "Our own script averages the atoms' charges, and gives any maximum of the density on a bond between two like atoms of a non-metal or metalloid to those atoms.", "The values leave out spin–orbit coupling.", "The remaining notes are on the crystal's structure and ground state.", "The gap of a halide in r²SCAN is typically 25 to 35% too narrow, by our tests.", "With spin–orbit coupling a gap in r²SCAN is usually too narrow, so it needn't be nearer the real one than the gap without."], "caution": "The crystal's structure or ground state is in some doubt; see the notes after the results.", "structure": {"cell": {"a": 13.771, "b": 6.726, "c": 8.945, "beta": 128.82}, "sites": [["K", "8f", 0.1816, 0.0455, 0.2715], ["I", "4e", 0, 0.5728, 0.25], ["F", "4e", 0, 0.8726, 0.25], ["F", "8f", 0.0813, 0.3532, 0.025], ["F", "8f", 0.1151, 0.3209, 0.4054], ["F", "8f", 0.1636, 0.3551, 0.8081]], "relaxed_in": "r²SCAN", "starting_structure": "a calculated one from the Alexandria database"}, "values": {"mean_charges_e": {"K": 0.92, "I": 3.1, "F": -0.7}, "mean_basin_volumes_Å3": {"K": 19.9, "I": 11.3, "F": 15.2}}, "ground_state": {"method": "r²SCAN", "program": "our DFT code", "energy_above_hull_meV_per_atom": 0, "magnetic_order": "none"}, "notes_on_the_results": {"notes": ["The basins leave out 2% of the cell, where the density is under 0.001 electrons per bohr³.", "The remaining notes are on the crystal's structure and ground state.", "The crystal's relaxation moved far from the starting structure."]}, "run_times": {"this_property": ["Our DFT code, r²SCAN single point with Bader charges (20 atoms, 135 k-points): 12 s on 16 vCPUs (Intel Xeon)."]}}